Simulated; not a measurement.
{"formula": "Ba3Hf2MoO9", "space_group": "C2/m", "property": "refractive index and optical absorption", "method": {"name": "r²SCAN+U by independent particles, moved to HSE06's gap, without excitons, local fields, phonons or spin–orbit coupling", "program": "dft", "known_error": "We have no test on magnets, and in our tests on 54 other crystals with direct gaps over 1.2 eV, it missed the refractive index measured below the gap by 3% on average."}, "notes": ["Those differ slightly, which adds to the error of any difference between the runs, and can by itself fail a check.", "In a magnet one shift for all transitions is crude, and those within an ion's own shell, which colour many such crystals, are missing.", "The onsets share the error of HSE06's gap. In our one test on a magnet of a 4d or 5d metal HSE06's gap was about 2 eV wider than the measured one, and in 44 magnetic insulators of 3d metals it missed by 0.7 eV on average.", "The remaining notes are on the crystal's structure and ground state.", "The gap in r²SCAN+U may be too narrow, but a U on Mo or W can also open a gap in a crystal that is really a metal.", "r²SCAN+U can choose the wrong magnetic order, or give one to a crystal that really has none.", "With a U, an order of the d orbitals can distort a crystal far more than it really does."], "caution": "Some of these results are doubtful; see the notes after them.", "structure": {"cell": {"a": 10.204, "b": 5.84, "c": 7.188, "beta": 90.74}, "sites": [["Ba", "2a", 0, 0, 0], ["Ba", "4i", 0.3327, 0, 0.664], ["Hf", "4i", 0.333, 0, 0.1683], ["Mo", "2c", 0, 0, 0.5], ["O", "2b", 0, 0.5, 0], ["O", "4e", 0.25, 0.25, 0], ["O", "4i", 0.1698, 0, 0.3343], ["O", "8j", 0.0798, 0.2457, 0.6643]], "relaxed_in": "r²SCAN+U (U = 2.7 eV on Mo)", "starting_structure": "a calculated one from the Alexandria database"}, "values": {"refractive_index_at_long_wavelengths": 2.17, "electronic_permittivity": 4.73, "refractive_index_at_589_nm": 2.26, "refractive_index_at_589_nm_by_polarisation": {"at 43° from a": 2.22, "at 44° from c": 2.27, "at 4° from b": 2.27}, "birefringence_at_long_wavelengths": 0.038, "birefringence_at_589_nm": 0.056, "abbe_number": null, "onset_of_direct_absorption_at_1_per_μm_eV": 3.21, "onset_above_band_gap_eV": 1.93, "onset_of_direct_absorption_at_10_per_μm_eV": 3.43, "direct_absorption_at_589_nm_per_μm": 0.014, "efficiency_of_an_ideal_solar_cell_0.5_μm_thick_by_direct_absorption_percent": 1.7}, "ground_state": {"method": "r²SCAN+U", "program": "dft", "energy_above_hull_meV_per_atom": 5, "magnetic_order": "antiferromagnetic"}, "notes_on_the_results": {"notes": ["Every transition is moved up by 0.18 eV, which makes the least direct gap 1.28 eV, as in HSE06. That is also its band gap, to within 0.02 eV.", "The transition across r²SCAN+U's least direct gap is forbidden or nearly so: its Kane energy 2|p|²/m is under 0.01 eV. The first transition at that point whose mean Kane energy is 1 eV or more lies 1.94 eV higher.", "Direct absorption that is under 1 per μm, but can still matter in a thick piece, begins at the least direct gap of 1.28 eV.", "Some polarisation reaches 1 per μm at 3.14 eV, and at 3.38 eV all of them do, a spread of 0.24 eV. The first polarisation lies along b and the last at 36° from c, 90° apart.", "Up to 8 eV, the mean ε₂, smoothed, has peaks of 2.1 at 3.6 eV, 2.5 at 5.8 eV and 8.2 at 7.3 eV.", "Light of 589 nm lies above the direct gap, so the index there is the real part of a complex one, which we haven't tested and which can change fast with the wavelength. The mean index rises by 0.0701 from 656 to 486 nm, for an Abbe number of 17.9, which doesn't count, since the crystal absorbs at or near those wavelengths.", "Sunlight (AM1.5G) offers 36.5 mA/cm² above the band gap of 1.28 eV, of which a film 500 nm thick on a mirror, with no reflection at its front, absorbs 2.0. With only the radiative loss of a perfect absorber with that gap, a film's efficiency would be 1.7%.", "HSE06 can hold up moments and open a false gap in a compound of a 4d or 5d metal that is really a metal, as many ruthenates and molybdates are.", "The remaining notes are on the crystal's structure and ground state.", "The crystal's relaxation began in space group P-3m1 with 15 atoms in the primitive cell, and didn't keep that symmetry."]}, "run_times": {"this_property": ["HSE06 single point with band energies (30 atoms, 24 k-points, bands at 3 k-points, spin-polarised): 2.8 min on 16 vCPUs (AMD EPYC).", "PBEsol+U single point, 2 runs (30 atoms, 9 k-points, spin-polarised): 16 to 17 s each on 4 vCPUs (AMD EPYC).", "PBEsol+U search for the lowest filling of the orbitals (30 atoms, 9 k-points, spin-polarised, light settings): 81 s on 4 vCPUs (AMD EPYC).", "HSE06 single point with band energies (30 atoms, 24 k-points, bands at 3 k-points, spin-polarised): 7.2 min on 32 vCPUs (AMD EPYC).", "r²SCAN+U single point with independent-particle optics, 2 runs (30 atoms, 108 k-points, spin-polarised): 1.9 min (1 k-point for the optics, 99 empty bands) and 54 min (151 empty bands) on 16 vCPUs (AMD EPYC).", "Together these used 20 vCPU-hours."]}}